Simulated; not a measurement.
{"formula": "RhGa3", "space_group": "P4_2/mnm", "property": "vacancy", "of": {"defect": "Ga vacancy", "charge": 0}, "method": {"name": "r²SCAN supercell, relaxed in a fixed cell", "program": "dft", "known_error": "In 25 pure metals the vacancy's energy was 0.3 eV from the measured one on average and up to 1.1 eV off; no alloy or metallic compound was checked, and of magnetic compounds only two oxides, whose O vacancies were 0.3 and 0.9 eV too high."}, "notes": ["An element's sites are numbered in the order in which the structure lists them."], "structure": {"cell": {"a": 6.482, "c": 6.58}, "sites": [["Rh", "4f", 0.1597, 0.1597, 0], ["Ga", "4c", 0, 0.5, 0], ["Ga", "8j", 0.357, 0.357, 0.2489]], "relaxed_in": "r²SCAN", "starting_structure": "a calculated one from the Materials Project"}, "values": {"formation_energy_with_its_atom_put_in_its_element_eV": null, "element_as": null, "change_of_net_moment_muB": null}, "ground_state": {"method": "r²SCAN", "program": "dft", "energy_above_hull_meV_per_atom": 16, "magnetic_order": "none"}, "notes_on_the_results": {"notes": ["Its energy isn't settled. Of the 28 atoms over 5.0 Å away, it moves 3 by more than the 0.5 Å that is allowed. The largest such move is Ga's 0.54 Å, so the supercell may be too small for it, or the crystal unstable. In a supercell of 64 atoms that repeats every 11.3 Å, the calculation gave 0.29 eV for the vacancy on Ga2, against α-Ga (space group Cmce). The vacancy is set against the supercell relaxed without it, which lies 0.09 eV under the undistorted crystal. A lone vacancy's energy in this crystal may be very different, so nothing here counts as a value. A learned potential (PET-OMat) gave DFT its first guess.", "The remaining notes are on the crystal's structure and ground state.", "Another structure of this formula, in space group Cmcm, lies 16 meV per atom below the crystal."]}, "run_times": {"this_property": ["The learned potential PET-OMat, relaxations of a supercell with a vacancy (63 atoms, 2 defect positions): 2.4 min on 16 vCPUs (AMD EPYC).", "r²SCAN relaxation in a fixed cell, 6 runs (16 k-points): from 54 s (63 atoms, 8 steps) to 3.1 min (64 atoms, 18 steps) on 16 vCPUs (AMD EPYC), summing to 10 min.", "r²SCAN single point, 15 runs: from 13 s (16 atoms, 500 k-points) to 4.3 min (64 atoms, 5×5×5 k-mesh) on 16 vCPUs (AMD EPYC), summing to 20 min.", "r²SCAN single point (16 atoms, 64 k-points): 12 s on 4 vCPUs (AMD EPYC).", "Together these used 8.7 vCPU-hours.", "Its runs, timed or not, include those on the perfect crystal, but not any shared ones behind its element's energy."]}}